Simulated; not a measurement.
{"formula": "Ti6MoBi2", "space_group": "P-62m", "property": "a calculation that gave no result", "of": {"calculation": "magnetocrystalline anisotropy", "settings": {"functional": "r2SCAN", "self-consistent": false}}, "method": {"name": "magnetocrystalline anisotropy, for the crystal as relaxed in r²SCAN", "program": "dft"}, "caution": "The crystal's structure or ground state is in some doubt; see the notes after the results.", "structure": {"cell": {"a": 7.522, "c": 3.513}, "sites": [["Ti", "3f", 0.3805, 0, 0], ["Ti", "3g", 0.7552, 0, 0.5], ["Mo", "1a", 0, 0, 0], ["Bi", "2d", "1/3", "2/3", 0.5]], "relaxed_in": "r²SCAN", "starting_structure": "a calculated one from the Alexandria database"}, "ground_state": {"method": "r²SCAN", "program": "dft", "energy_above_hull_meV_per_atom": 109, "magnetic_order": "antiferromagnetic"}, "notes_on_the_results": {"notes": ["The anisotropy is not settled, since the spins' response to spin–orbit coupling could not be solved.", "The remaining notes are on the crystal's structure and ground state.", "Only some starts reach its moments, and DFT often gives such a metal moments that the real one lacks, so this one's may not be real."]}, "run_times": {"this_calculation": ["r²SCAN single point with force-theorem magnetic anisotropy, stopped by an error (18 atoms, 150 k-points, spin-polarised): 2.1 min on 16 vCPUs (Intel Xeon)."]}}